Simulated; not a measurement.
{"formula": "CdZnSi2P4", "space_group": "I-4", "property": "Seebeck coefficient against doping and temperature", "of": {"carriers": "electrons"}, "method": {"name": "Boltzmann equation at a constant relaxation time, on HSE06's bands with spin–orbit coupling, as our own script fitted them to its levels and r²SCAN's", "program": "The DFT code and BoltzTraP2 26.3.1"}, "notes": ["BoltzTraP2 interpolated the bands from 408 k-points that symmetry leaves distinct, and misses further points near the edges by about 1 meV.", "Each mass is that of one parabolic band with as many electrons and the same conductivity or Seebeck coefficient.", "The values without an axis are for grains of all orientations side by side.", "While one sign of carrier conducts, the coefficient depends on how the relaxation time changes with energy, and not on its length. The second set of values has scattering in proportion to the density of states, which in doped crystals missed measurements by more, nearly always falling short, and sometimes had the wrong sign.", "Doping only moves the Fermi level in the static crystal's bands, which is crude at 10²¹ per cm³. Phonon drag and polarons are left out, and whether the crystal can be so doped or so heated isn't calculated.", "The remaining notes are on the crystal's structure and ground state.", "The gap in r²SCAN is typically 20 to 30% too narrow, by our tests."], "caution": "Some of these results are doubtful; see the notes after them.", "structure": {"cell": {"a": 5.527, "c": 10.512}, "sites": [["Cd", "2a", 0, 0, 0], ["Zn", "2c", 0, 0.5, 0.25], ["Si", "2b", 0, 0, 0.5], ["Si", "2d", 0, 0.5, 0.75], ["P", "8g", 0.2183, 0.2385, 0.6304]], "relaxed_in": "r²SCAN", "starting_structure": "a calculated one from the Open Quantum Materials Database"}, "values": {"net_doping_per_cm3": [1e+18, 1e+19, 1e+20, 1e+21], "seebeck_coefficient_microvolt_per_K": {"300 K": [-404, -219, -113, -35], "600 K": [-548, -354, -190, -70], "900 K": [-628, -431, -247, -104]}, "seebeck_coefficient_with_scattering_by_density_of_states_microvolt_per_K": {"300 K": [-338, -152, -31, -10], "600 K": [-437, -244, -90, -24], "900 K": [-511, -316, -143, -40]}, "seebeck_coefficient_by_axis_microvolt_per_K": {"a": {"300 K": [-399, -213, -103, -35], "600 K": [-533, -340, -178, -70], "900 K": [-615, -419, -237, -105]}, "c": {"300 K": [-435, -253, -144, -37], "600 K": [-598, -403, -222, -71], "900 K": [-662, -464, -271, -100]}}, "conductivity_over_relaxation_time_1e18_per_ohm_m_s": {"300 K": [0.07, 0.69, 6.9, 58], "600 K": [0.068, 0.68, 6.7, 56], "900 K": [0.065, 0.65, 6.4, 54]}, "conductivity_over_relaxation_time_by_axis_1e18_per_ohm_m_s": {"a": {"300 K": [0.089, 0.87, 7.9, 56], "600 K": [0.08, 0.79, 7.4, 55], "900 K": [0.071, 0.71, 6.8, 54]}, "c": {"300 K": [0.032, 0.33, 4.9, 62], "600 K": [0.045, 0.46, 5.4, 59], "900 K": [0.052, 0.53, 5.6, 55]}}, "fermi_level_above_the_conduction_band_bottom_eV": {"300 K": [-0.05, 0.02, 0.14, 0.38], "600 K": [-0.17, -0.05, 0.1, 0.37], "900 K": [-0.33, -0.15, 0.05, 0.35]}, "conductivity_mass_in_electron_masses": {"300 K": [0.4, 0.41, 0.41, 0.49], "600 K": [0.41, 0.41, 0.42, 0.5], "900 K": [0.43, 0.43, 0.44, 0.52]}, "seebeck_mass_in_electron_masses": {"300 K": [0.5, 0.53, 0.9, 1.2], "600 K": [0.76, 0.78, 0.95, 1.2], "900 K": [0.94, 0.95, 1.0, 1.3]}, "highest_power_factor_over_relaxation_time_1e10_W_per_m_K2_s": {"300 K": 10, "600 K": 30, "900 K": 58}, "doping_at_that_power_factor_per_cm3": {"300 K": 2e+20, "600 K": 3e+20, "900 K": 9e+20}, "seebeck_coefficient_at_that_power_factor_microvolt_per_K": {"300 K": -86, "600 K": -120, "900 K": -107}, "with_a_coefficient_of_at_least_100_microvolt_per_K": {"highest_power_factor_over_relaxation_time_1e10_W_per_m_K2_s": {"300 K": 9.9}, "doping_at_that_power_factor_per_cm3": {"300 K": 1e+20}, "seebeck_coefficient_at_that_power_factor_microvolt_per_K": {"300 K": -100}}, "gap_of_these_bands_eV": 2.12}, "ground_state": {"method": "r²SCAN", "program": "dft", "energy_above_hull_meV_per_atom": 14, "magnetic_order": "none"}, "notes_on_the_results": {"notes": ["The bands are r²SCAN's, corrected by a fit to HSE06's own levels at 56 k-points. Near the edges the fit misses a point that is left out of it by about 2 meV, on average.", "The bands have a gap of 2.12 eV, against a gap of 1.71 eV in r²SCAN with spin–orbit coupling.", "Within 0.3 eV of their bottom, the conduction bands have minima at Γ (one valley) and at a point near k = (0.17, 0, 1) (4 valleys, 0.12 eV higher). Here k is in the reciprocal axes of the conventional cell. Valleys with a barrier of under 15 meV between them count as one.", "The highest power factor is sought among the dopings of 10¹⁷ to 10²¹ per cm³ that give the coefficient the carriers' own sign, and leave the Fermi level within 0.5 eV of the gap. At 300 K its coefficient is under 100 μV/K in size, so the carriers' own conduction of heat would leave a poor thermoelectric."], "on_the_method": {"known_error": "In our only tests with gaps over 1 eV in r²SCAN, on three oxides and TiCoSb, whose gaps reach 2.2 eV, it fell short of all 14 measured coefficients, typically by a third."}}, "run_times": {"this_property": ["r²SCAN+SOC single point with band energies, 5 runs (8 atoms, 4×4×4 k-mesh): from 10 s (bands at 39 k-points) to 30 s (bands at 135 k-points) on 16 vCPUs (AMD EPYC), summing to 1.8 min.", "r²SCAN+SOC single point with band energies, 2 runs (8 atoms, 4×4×4 k-mesh): 15 s (bands at 3 k-points) and 22 s (bands at 8 k-points) on 4 vCPUs (AMD EPYC).", "Gaussian-process model of a hybrid's correction to the bands, 3 runs: 2 s each on 4 vCPUs (Intel Xeon), summing to 6 s.", "HSE06+SOC single point with band energies, 2 runs (8 atoms, 32 k-points, light settings): 1.8 min (bands at 20 k-points) and 2.3 min (bands at 28 k-points) on 16 vCPUs (AMD EPYC).", "BoltzTraP2, band interpolation and Boltzmann transport (8 atoms, 14 bands, 408 irreducible k-points): 19 s on 4 vCPUs (Intel Xeon).", "BoltzTraP2, band interpolation and search for valleys (8 atoms, 14 bands, 408 irreducible k-points): 19 s on 4 vCPUs (Intel Xeon).", "Together these used 1.7 vCPU-hours."]}}